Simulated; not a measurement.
{"formula": "BaMoN3", "space_group": "C2/m", "property": "lattice thermal conductivity", "of": {"temperature_K": 300}, "method": {"name": "harmonic phonons by finite displacements in r²SCAN", "program": "Our DFT code for the forces and phonopy 4.13 for the interpolation, with our own scripts for the force constants and sums", "known_error": "In our tests of r²SCAN, 11 of 136 crystals with a measured structure had an imaginary mode, and in 7 crystals whose lowest mode was at 20i to 73i cm⁻¹, VASP's lay within 9 cm⁻¹ of it."}, "notes": ["Wavevectors q are in the reciprocal axes of the conventional cell."], "caution": "Some of these results are doubtful; see the notes after them.", "structure": {"cell": {"a": 13.652, "b": 3.895, "c": 6.54, "beta": 105.31}, "sites": [["Ba", "4i", 0.1051, 0, 0.3149], ["Mo", "4i", 0.3388, 0, 0.1214], ["N", "4i", 0.1886, 0, 0.9846], ["N", "4i", 0.3534, 0, 0.3976], ["N", "4i", 0.4705, 0, 0.0646]], "relaxed_in": "r²SCAN", "starting_structure": "a calculated one from the Alexandria database"}, "values": {"conductivity_W_per_m_K": null}, "ground_state": {"method": "r²SCAN", "program": "our DFT code", "energy_above_hull_meV_per_atom": 68, "magnetic_order": "none"}, "notes_on_the_results": {"notes": ["No conductivity was calculated, since the Boltzmann equation needs every phonon to be real.", "There are imaginary modes at 1 of the 7 wavevectors that were calculated. The lowest calculated mode is 32i cm⁻¹ at q = (0, 1/3, 0). It has 40% of its kinetic energy on N, 37% on Ba and 23% on Mo. N moves furthest. So the crystal would distort at 0 K, unless zero-point motion prevents it. Heat can make such a structure stable, which harmonic phonons can't show.", "The remaining notes are on the crystal's structure and ground state.", "At its size, the gap in r²SCAN is typically 20 to 40% too narrow, by our tests, and can be under half the real one."]}, "run_times": {"this_property": ["Our DFT code, r²SCAN single point, 92 runs: from 9 s (10 atoms, 384 k-points) to 93 s (60 atoms, 60 k-points) on 16 vCPUs, summing to 48 min.", "Our DFT code, r²SCAN DFPT permittivity and Born charges with their ground state (10 atoms, 240 k-points, further k-points of its own for the field's response): 28 s on 16 vCPUs (AMD EPYC).", "phonopy, phonon spectrum and thermal properties from given force constants (10 atoms): 4 s on 4 vCPUs (AMD EPYC).", "phonopy, phonon density of states from given force constants (10 atoms): 2 s on 4 vCPUs (AMD EPYC).", "Together these used 13 vCPU-hours."]}}